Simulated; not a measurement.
{"formula": "Ag5In2", "space_group": "Cccm", "property": "electric field gradients and quadrupole couplings", "method": {"name": "r²SCAN", "program": "dft", "known_error": "In our tests on 74 crystals, 83 quadrupole couplings of various elements lay typically 10% from the measured ones, and within 25% four times in five, though small ones can be far off."}, "notes": ["The gradients are for atoms at rest. Vzz is the tensor's principal value of largest size. A coupling is the size of eQVzz/h, for the isotope's tabulated quadrupole moment Q (Stone, IAEA, INDC(NDS)-0833, 2021). A site's number counts its element's sites in the structure's order.", "Spin–orbit coupling is left out, which can move the gradients at and beside In. In our tests it moved some heavy elements' by next to nothing, and Bi's in Bi₂Se₃ by over half."], "caution": "Some of these results are doubtful; see the notes after them.", "structure": {"cell": {"a": 7.03, "b": 12.709, "c": 6.004}, "sites": [["Ag", "4a", 0, 0, 0.25], ["Ag", "8h", 0, 0.228, 0.25], ["Ag", "8l", 0.2136, 0.3801, 0], ["In", "8l", 0.1957, 0.6059, 0]], "relaxed_in": "r²SCAN", "starting_structure": "a calculated one from the Alexandria database"}, "values": {"sites": {"Ag1": {"Vzz_1e21_V_per_m2": 1.72, "asymmetry": 0.52}, "Ag2": {"Vzz_1e21_V_per_m2": 3.59, "asymmetry": 0.17}, "Ag3": {"Vzz_1e21_V_per_m2": -3.01, "asymmetry": 0.33}, "In": {"Vzz_1e21_V_per_m2": -7.17, "asymmetry": 0.6, "Vzz_axis": "at 50° to its shortest bond (to Ag)", "isotope": "115In", "quadrupole_coupling_size_MHz": 134, "highest_NQR_line_MHz": 21.6}}}, "ground_state": {"method": "r²SCAN", "program": "dft", "energy_above_hull_meV_per_atom": 22, "magnetic_order": "none"}, "notes_on_the_results": {"notes": ["By Löwdin's projections, In's p orbital along the axis of Vzz holds 0.93 electrons, and the two across it 0.77 each on average. These counts move charge from anions to cations, so they compare only between sites with like neighbours, and to about 0.03 electron. In our tests an imbalance of under 0.2 electron followed the gradient poorly.", "At Ag1, Ag2 and Ag3, a coarser mesh of k-points may change the gradient by up to a quarter, or by 0.04 × 10²¹ V/m² where it is small.", "The remaining notes are on the crystal's structure and ground state.", "The crystal's relaxation began in space group C2/c with 14 atoms in the primitive cell, and ended within 0.03 Å of the higher symmetry of space group Cccm."]}, "run_times": {"this_property": ["r²SCAN single point with electric field gradients, 2 runs (14 atoms): 13 s (336 k-points) and 29 s (720 k-points) on 16 vCPUs (AMD EPYC).", "r²SCAN single point (14 atoms, 336 k-points): 47 s on 16 vCPUs (Intel Xeon).", "Together these used 24 vCPU-minutes."]}}